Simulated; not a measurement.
{"formula": "MgPaBr6", "space_group": "C2/m", "property": "magnetic ordering temperature, exchange couplings and magnons", "method": {"name": "r²SCAN+rVV10 fit to collinear orders' energies, with a classical Monte Carlo", "program": "The DFT code and UppASD 6.0.2", "known_error": "Our tests had too few crystals with such spins to give its error."}, "notes": ["These values belong to the calculated collinear order, which may well not be the real one, and another order would have others.", "The couplings are from the energies of collinear orders, with the relaxed crystal held. 16 runs were made, in cells of up to 32 atoms. The k-meshes have 10 to 24 points.", "The Curie–Weiss temperature is much rougher than an ordering temperature, and can have the wrong sign where couplings compete.", "With the same couplings, quantum spins S would have mean-field and Curie–Weiss temperatures (S + 1)/S times as large as these classical ones.", "The remaining notes are on the crystal's structure and ground state.", "Few compounds of Pa have been made, so a missing competing phase is likelier than usual.", "A partly filled 5f shell has several states in r²SCAN, and a calculation can end in one that is up to 0.1 eV per atom above the lowest, with another gap and another ranking of the magnetic orders.", "r²SCAN puts the filled 5f levels of protactinium too high and the empty ones too low, so the real gap may be much wider than r²SCAN's, as it was by 1.5 to 2 eV in our tests of three dioxides.", "With spin–orbit coupling a gap in r²SCAN+rVV10 is usually too narrow, so it needn't be nearer the real one than the gap without.", "r²SCAN+rVV10 can choose the wrong magnetic order, or give one to a crystal that really has none."], "caution": "Some of these results are doubtful; see the notes after them.", "values": {"curie_temperature_K": null}, "structure": {"cell": {"a": 6.769, "b": 11.709, "c": 6.768, "beta": 108.32}, "sites": [["Mg", "2a", 0, 0, 0], ["Pa", "2d", 0, 0.5, 0.5], ["Br", "4i", 0.2493, 0, 0.7549], ["Br", "8j", 0.2349, 0.1615, 0.2385]], "relaxed_in": "r²SCAN+rVV10", "starting_structure": "a calculated one from the Alexandria database"}, "ground_state": {"method": "r²SCAN+rVV10", "program": "dft", "energy_above_hull_meV_per_atom": 42, "magnetic_order": "ferromagnetic", "kind_of_order_is_decided_in_this_method": false}, "notes_on_the_results": {"notes": ["Because of the f moments of Pa, none of the figures below is given as a value.", "They are fitted to E = −Σ J e·e over pairs of unit vectors, so a positive J favours parallel spins. There are 5 couplings, out to 8.8 Å, which take in those of longer bonds. The fit misses the energies by 0.00 meV per spin, where those energies span 0.18 meV per spin. The spins are Pa 1.0 μB, by the orders' net moments. Spin–orbit coupling is left out, and the functional describes the f moments of Pa badly, so what follows may be far from the truth. One of the orders lies 0.09 meV per spin below the calculated order.", "The chief couplings in meV, each with the first atom's number of such neighbours: Pa–Pa +0.02 (6 at 6.77 Å), +0.01 (2 at 6.77 Å), −0.06 (2 at 7.93 Å), 0.00 (4 at 8.78 Å).", "All of one atom's couplings add up to: Pa +0.01 meV.", "Cooled in UppASD, the model ends in another collinear order, 0.09 meV per spin below this order. That gain is 92.7% of the cooled state's energy. In that state the Pa–Pa pairs at 6.77 Å that are parallel in this order have a mean cosine of +0.50, and the Pa–Pa pairs at 7.93 Å that are parallel in this order have a mean cosine of −1.00.", "In a classical Monte Carlo (UppASD) the cooled state orders at 0.52 K, against 0.76 K in mean field. That state isn't the collinear order that was calculated. In one direction the order has next to no stiffness, so the Monte Carlo's figure depends much on the shape of the sample that was simulated, and isn't given as a value. The Curie–Weiss temperature is +0.06 K for these classical spins.", "The remaining notes are on the crystal's structure and ground state.", "The ground state's moments on protactinium are the spins alone, without the orbital moments that spin–orbit coupling brings. The real moments on protactinium, and their order, may be quite different, or they may vanish.", "The magnetic order is undecided, since the lowest states are too close to rank with confidence.", "The gap depends on the order: in r²SCAN+rVV10 and on the same k-points, another state, with opposed spins and no net moment, has a gap that is 0.06 eV wider."]}, "run_times": {"this_property": ["r²SCAN+rVV10 single point, 14 runs (spin-polarised): from 5 s (16 atoms, 24 k-points) to 22 s (32 atoms, 12 k-points) on 16 vCPUs, summing to 2.9 min.", "r²SCAN+rVV10 single point, 2 runs (16 atoms, 18 k-points, spin-polarised): 28 to 29 s each on 4 vCPUs (Intel Xeon).", "UppASD, classical Heisenberg Monte Carlo temperature scan with the model's ground state (1 spin and 7 couplings per cell, supercells of some thousands of spins): 34 s on 16 vCPUs (AMD EPYC).", "Together these used 59 vCPU-minutes."]}}